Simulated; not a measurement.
{"formula": "NaPrTe2", "space_group": "Fd-3m", "property": "point defect", "of": {"defect": "Pr vacancy"}, "method": {"name": "HSE06 supercell at one k-point, with the atoms held where r²SCAN+rVV10 left them after a search in PBEsol, and corrected for its size", "program": "VASP 6.6.1, with our DFT code for the band gap and the permittivities, and pydefect 0.10.1 for the correction", "known_error": "This sort of defect wasn't checked systematically, but donors' levels deeper than 0.1 eV were 0.3 eV from measured ones on average, and anion vacancies' 0.5 eV; it binds localised holes less deeply than our study in r²SCAN, by up to 2 eV in the widest gaps."}, "notes": ["Charges from +3 to −3 were calculated, in a supercell of 64 atoms whose images lie 12.9 Å apart. There, at one mean-value k-point, away from Γ, VASP relaxed 43 defect structures with PBEsol, and then, with r²SCAN+rVV10, the best at each charge that the defect held. A relaxation stops, often at its first step in the second functional, once it is predicted to gain under 4 meV more in the first or 8 meV in the second, and that gain is counted. One that runs out of steps may have up to 50 meV left. The size correction (after Kumagai and Oba) uses a static permittivity of 15.7.", "The remaining notes are on the crystal's structure and ground state.", "Pr is calculated as trivalent, with its 4f electrons held in the core, so their moment and levels are left out. Its PAW file is pslibrary's, regenerated with an added f projector that was set by agreement with VASP.", "The gap in r²SCAN+rVV10 is typically 20 to 30% too narrow, by our tests.", "With spin–orbit coupling a gap in r²SCAN+rVV10 is usually too narrow, so it needn't be nearer the real one than the gap without.", "The ground state's values with spin–orbit coupling are our DFT code's without it, plus the changes that VASP finds in r²SCAN, since our DFT code can't add it with our PAW files that hold 4f electrons in the core."], "caution": "Some of these results are doubtful; see the notes after them.", "structure": {"origin_choice": 2, "cell": {"a": 12.869}, "sites": [["Na", "16c", 0, 0, 0], ["Pr", "16d", 0.5, 0.5, 0.5], ["Te", "32e", 0.2516, 0.2516, 0.2516]], "relaxed_in": "r²SCAN+rVV10", "starting_structure": "a measured one from the Crystallography Open Database"}, "values": {"host_band_gap_eV": 1.62, "stable_charges": null, "transition_levels": [{"charges": "+3/+1", "above_valence_band_eV": null, "below_conduction_band_eV": null}, {"charges": "+1/-1", "above_valence_band_eV": null, "below_conduction_band_eV": null}, {"charges": "-1/-3", "above_valence_band_eV": null, "below_conduction_band_eV": null}]}, "ground_state": {"method": "r²SCAN+rVV10", "program": "our DFT code", "energy_above_hull_meV_per_atom": 0, "magnetic_order_without_4f_moments": "none"}, "notes_on_the_results": {"notes": ["VASP then ran HSE06 on seven of the defect's structures and on the perfect cell, with the atoms held. Those are the states that were stable in r²SCAN or might become so, and the hybrid hasn't tested any other charge. The valence-band top is the perfect cell's highest level, moved by r²SCAN's step from its k-point to the true top, and the gap of 1.6 eV is HSE06's by our DFT code. These values leave out spin–orbit coupling, which narrows the ground state's gap by 0.29 eV. The 4f electrons of Pr are held in the core, so any band edge, level or trapping that they would bring is left out.", "As the Fermi level rises through the gap, the defect's charge seems to go from +3 to +1, then −1, then −3. (+3/+1) isn't settled, and came out 0.15 eV above the valence-band top and 1.47 eV below the conduction-band bottom. It takes more than one electron at once, but there the charge +2 lies 0.01 eV higher, so near that a negative U isn't shown. (+1/−1) isn't settled, and came out 0.82 eV above the valence-band top and 0.80 eV below the conduction-band bottom. It takes more than one electron at once (negative U), and there the charge 0 lies 0.41 eV higher. (−1/−3) isn't settled: at a charge of −2, the study in r²SCAN, with self-interaction taken out, traps its hole, and the hybrid binds it less than that study does, and by under 0.6 eV if at all, on a structure from that study. Whatever that state's energy, the charges −1 and −3 cross 0.83 eV above the valence-band top and 0.80 eV below the conduction-band bottom. The charge of −1 may not be stable at all, since the state at a charge of −2 may lie lower.", "Counting from the valence-band top, the study from r²SCAN+rVV10's energies, in the same gap, has (+3/+2) at 0.05 eV; (+2/+1) at 0.11 eV; (+1/−2) at 0.76 eV; (−2/−3) at 0.84 eV. That study's energy at a charge of −2 isn't plain r²SCAN's, whose self-interaction tends to spread a carrier. The trapped hole's energy is taken from its orbital, as calculated in the same structure without that carrier.", "At a charge of −3, its 6 nearest Te (at first 3.20 Å away) move about 0.1 Å outwards. At a charge of −1, its 6 nearest Te (at first 3.20 Å away) move by up to 0.2 Å outwards and 0.8 Å inwards, and two Te have formed a bond of 2.78 Å. At a charge of +1, one Te atom nearby moves 2.7 Å, into the empty site, and then has 4 Te at 3.03 to 3.09 Å. At a charge of +3, one Te atom nearby moves 3.5 Å, into the empty site, and then has 5 Te at 2.77 to 3.04 Å.", "With self-interaction taken out, the study in r²SCAN traps a hole 0.84 eV from the valence-band top, at a charge of −2. Methods can differ by half an eV or more on such a carrier, even on one structure.", "At a charge of −1 or above, the vacancy's holes can bond the anions around it in many ways. So further starting structures brought those anions together, or moved one towards the empty site. The most promising new structures, if any, were also relaxed in r²SCAN+rVV10, and count where it finds them clearly lower. A still lower one isn't ruled out. That near the valence-band top, and at so high a charge, (+3/+1) may not lie in the gap at all, given the error of the correction for the cell's size.", "These further numbers aren't settled. A state at a charge of −2 isn't counted, since a carrier is bound less than in r²SCAN with its self-interaction taken out. If it is counted, then by HSE06's own states, at +3, +2, +1, 0, −1, −2 and −3, the metastable (−2/−3) lies 0.53 eV above the valence-band top.", "At a charge of +1 and +3 it has in effect become Te on Pr's site beside a vacancy of Te. No barrier to that change was calculated, so a plain vacancy may persist, with other levels. Only the nearest neighbours are listed, so longer bonds may be left out.", "The study in r²SCAN has these doubts, which the hybrid hasn't tested. With the Fermi level at the conduction-band bottom, Na on Pr's site and a distant vacancy of Na together cost 0.8 eV less, so there this vacancy may turn into such a pair.", "The remaining notes are on the crystal's structure and ground state.", "The ground state's band edges weren't searched for again with spin–orbit coupling, so its gap with that may be too wide."]}, "run_times": {"this_property": ["Our DFT code, r²SCAN single point, 2 runs (16 atoms): 5 s (16 k-points) and 10 s (4×4×4 k-mesh) on 4 vCPUs.", "Our DFT code, r²SCAN single point with band energies, 3 runs (16 atoms): from 9 s (16 k-points, bands at 2 k-points) to 35 s (16 k-points, bands at 22 k-points) on 4 vCPUs (Intel Xeon), summing to 59 s.", "Our DFT code, HSE06 single point (16 atoms, 3×3×3 k-mesh): 66 s on 16 vCPUs (Intel Xeon).", "Our DFT code, r²SCAN DFPT Γ-point phonons, permittivity and Born charges with their ground state (16 atoms, 4×4×4 k-mesh, 6×6×6 k-mesh for the field's response in a reduced basis): 2.1 min on one H100 GPU.", "pydefect, finite-size charge corrections, 58 runs: 2 to 5 s each on 4 vCPUs, summing to 2.1 min.", "Its runs, timed or not, include those on the perfect crystal, and the semilocal search for the defect's structures."]}}